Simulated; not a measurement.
{"formula": "TbWB4", "space_group": "Pbam", "property": "band gap under pressure", "method": {"name": "r²SCAN, from cells of slightly less and more volume with the shape and atoms relaxed, at 0 K", "program": "our DFT code", "known_error": "In our tests of r²SCAN on nine mostly stiff crystals without moments, the gap's dE/d ln V was on average 1.0 eV from the measured one and its dE/dP 7 meV per GPa, though a soft crystal's error per GPa can be many times that; none of those tests used our PAW files with 4f in the core."}, "notes": ["With 4f held in the core, the band edges are those of the other electrons, and the real crystal may have a 4f level between them.", "The slopes leave out spin–orbit coupling, which can change them.", "The remaining notes are on the crystal's structure and ground state.", "Tb is calculated as trivalent, with its 4f electrons held in the core, so their moment and levels are left out. Its PAW file is pslibrary's, regenerated with an added f projector that was set by agreement with VASP.", "In an intermetallic compound, boride, carbide or silicide of a transition metal, the gap in r²SCAN can be too wide as well as too narrow.", "The ground state's values with spin–orbit coupling are our DFT code's without it, plus the changes that VASP finds in r²SCAN, since our DFT code can't add it with our PAW files that hold 4f electrons in the core."], "caution": "Some of these results are doubtful; see the notes after them.", "values": {"gap_slope_with_pressure_meV_per_GPa": -6.0, "gap_slope_with_log_volume_eV": 1.39, "least_direct_gap_slope_with_log_volume_eV": 0.59, "hydrostatic_bulk_modulus_GPa": 230}, "structure": {"cell": {"a": 6.034, "b": 11.665, "c": 3.627}, "sites": [["Tb", "4g", 0.127, 0.1495, 0], ["W", "4g", 0.1296, 0.4161, 0], ["B", "4h", 0.0242, 0.6928, 0.5], ["B", "4h", 0.1135, 0.5471, 0.5], ["B", "4h", 0.1344, 0.968, 0.5], ["B", "4h", 0.2144, 0.814, 0.5]], "relaxed_in": "r²SCAN", "starting_structure": "a calculated one from the Materials Project"}, "ground_state": {"method": "r²SCAN", "program": "our DFT code", "energy_above_hull_meV_per_atom": 0, "band_gap_eV": 0.25, "band_gap_with_spin_orbit_eV": 0.27, "magnetic_order_without_4f_moments": "none"}, "notes_on_the_results": {"notes": ["With 1% less and more volume (steps of 0.01 in ln V), and the shape and atoms relaxed, the pressure changes by +2.35 and −2.26 GPa, which is a bulk modulus of 230 GPa. Each 1% of volume changes a by 0.33%, b by 0.32% and c by 0.35%.", "The r²SCAN gap changes by −14 meV when squeezed and by +14 meV when stretched, so dE/d ln V is 1.39 eV and dE/dP is −6.0 meV per GPa.", "The least direct gap changes by −6 meV when squeezed and by +6 meV when stretched, so its dE/d ln V is 0.59 eV and its dE/dP is −2.6 meV per GPa.", "A slope of under 1 eV in the volume is within the method's error, so even its sign is unsure."]}, "run_times": {"this_property": ["Our DFT code, r²SCAN relaxation in a fixed cell, 6 runs (24 atoms, 162 k-points): from 13 s (1 step) to 31 s (4 steps) on 16 vCPUs (AMD EPYC), summing to 2.0 min.", "Our DFT code, r²SCAN single point with band energies, 3 runs (24 atoms, 135 k-points, bands at 130 k-points): 14 to 15 s each on 16 vCPUs (AMD EPYC), summing to 43 s.", "Together these used 43 vCPU-minutes."]}}